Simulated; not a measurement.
{"material": "perovskite BaTiO₃ with 2 Nb for Ti and 1 Ba vacancy in 8 formula units, in the lowest arrangement found, stress-free", "wanted": "its permittivity, soft modes and gap, as a capacitor's dielectric", "series": ["perovskite ATiO₃ with 2 Nb for Ti and 1 A vacancy in 8 formula units, in the lowest arrangement found, stress-free: A changes", "perovskite BaTiO₃ with 2 M for Ti and 1 Ba vacancy in 8 formula units, in the lowest arrangement found, stress-free: M changes", "perovskite BaMO₃ with 2 Nb for M and 1 Ba vacancy in 8 formula units, in the lowest arrangement found, stress-free: M changes"], "method": "Plane-wave PAW DFT in VASP 6.6.1 (a patched build, r10), at 0 K and without spin, in a neutral periodic cell, Ba₇Ti₆Nb₂O₂₄. It has a cutoff of 600 eV, mostly the GW potentials, a correction for Pulay stress, and 8 k-points, moved a quarter of a step off Γ. The learned potential PET-MAD relaxed all 3 distinct arrangements of the added and missing atoms. It then searched for distortions from 40 shaken starts, and PBEsol relaxed its lowest 3 minima and went on from the lowest. Each functional relaxed the atoms and the lattice itself, and went on downhill wherever a vibration at Γ was unstable, alone or with a strain, whose stiffness was taken from the learned potential. So only distortions with this cell's period were tried. PBEsol then relaxed the cell again from forms in which some or all of its oppositely polarised chains of octahedra were made parallel. None ended in another form of this phase that was clearly lower. Force constants are by central differences: along all 114 directions in PBEsol, and along the soft and polar ones (16 in r²SCAN+rVV10 and 17 in the LDA) in the others, with PBEsol's between the rest. Optical permittivities and Born charges are by perturbation theory, which VASP doesn't have for meta-GGAs. So each permittivity that is labelled r²SCAN+rVV10 has that functional's structure and forces, but PBEsol's optical part and Born charges on that structure. For fields of 1 MV/cm, the atoms are relaxed at fixed strain under the field's forces on their zero-field Born charges, with the symmetry that the field leaves. Gaps are on a finer mesh through Γ. A hybrid's is for the r²SCAN+rVV10 structure, as PBEsol's gap there plus the hybrid's change from it on a coarse mesh. The dielectric-dependent hybrid is PBE0 with its share of exact exchange set to 1 over PBEsol's mean optical permittivity there.", "definitions": "Permittivities are relative and at fixed strain, for one domain with classical ions at 0 K, and have no part from moving walls, hopping defects or carriers. a, b and c are the conventional axes of the ideal perovskite structure, as this cell deforms them. Where it shears them, values along a, b and c are along the three perpendicular directions that lie nearest to them. A mean is a third of the trace. A numerical range is for every force constant being 0.1 eV/Å² stiffer or softer, and a permittivity is given as over a value where a direction that carries a dipole is too flat to resolve. The permittivity between two fields is the change in electric displacement over the change in field, each applied to the relaxed cell. An axis's soft mode is the lowest transverse vibration that gives at least a tenth of the ions' permittivity along it, or else the one that gives most. Where several give about a tenth, a slight change in the forces can change which that is. A negative frequency is an imaginary one. A polar distortion is one that allows a polarisation which the ions on their ideal sites wouldn't, and may be only a dopant's off-centring. Shifts are from the nearest ideal sites, less the anions' mean shift. Their polarisation has no part from the electrons, and includes that of the atoms that move around a dopant or vacancy, which isn't ferroelectricity. Space groups hold within 0.012 Å, and coordinations are Hoppe's effective ones. A cell's framework is the bonds of the cations on Ti's sites, up to 1.3 times each one's mean length. The cell counts as its phase while it keeps most of the ideal framework's bonds, gains few others, and keeps roughly its shape, so it may be tilted, distorted, or rebuilt around a dopant.", "known_errors": ["Against measurements, where the first method is judged by marks that were set beforehand. In these checks alone, a cell with any polar distortion counts as having a 1/ε of 0, since none of the measured crystals is ferroelectric.", "1/ε of titanates and KTaO₃ at room temperature, in r²SCAN+rVV10, PBEsol and the LDA: 5 values are off by a mean 46%, 61% and 32%, or with signs −43%, −61% and −12% (mark 20%). That misses. Scored again afterwards, with each polar cell's own permittivity: 5 values are off by a mean 36%, 42% and 32%, or with signs −33%, −41% and −12%.", "1/ε of rutile, titanates and BaZrO₃ under 50 K, in r²SCAN+rVV10, PBEsol and the LDA: 6 values are off by a mean 32%, 49% and 31%, or with signs −27%, −49% and −2.7% (mark 20%). That misses.", "1/ε between undoped oxides or their axes, in r²SCAN+rVV10, PBEsol and the LDA: 20 changes are off by 23%, 24% and 26% of their mean size (mark 50%); the sign is right in 20, 20 and 20 of 20 (mark 80%). That passes. Scored again afterwards, with each polar cell's own permittivity: 20 changes are off by 24%, 26% and 26% of their mean size; the sign is right in 20, 19 and 20 of 20.", "1/ε with doping or alloying, in rutile, perovskites and MgO, where Al in rutile has only a sign, in r²SCAN+rVV10, PBEsol and the LDA: 7 changes are off by 132%, 122% and 136% of their mean size (mark 50%); the sign is right in 8, 5 and 7 of 10 (mark 80%). That misses. Scored again afterwards, with each polar cell's own permittivity: 7 changes are off by 62%, 72% and 63% of their mean size; the sign is right in 8, 6 and 7 of 10.", "Whether a crystal, alloy or strained film is ferroelectric when cold, in r²SCAN+rVV10, PBEsol and the LDA: it's right in 17, 15 and 17 of 19 (mark 80%). That passes.", "SrTiO₃'s permittivity between ±1 MV/cm at room temperature, from a fit that is probably extrapolated, and which of two directions in rutile a field lowers more, in r²SCAN+rVV10, PBEsol and the LDA: 1 value is off by 39%, 54% and 17%, or with signs 39%, 54% and 17% (mark 30%); the sign is right in 1, 1 and 1 of 1 (mark 100%). That misses.", "Undoped oxides' soft modes at room temperature, in r²SCAN+rVV10, PBEsol and the LDA: 11 values are off by a mean 17%, 27% and 15%, or with signs −14%, −27% and −9% (mark 15%). That misses.", "Undoped oxides' lattice constants at room temperature, in r²SCAN+rVV10, PBEsol and the LDA: 12 values are off by a mean 0.2%, 0.3% and 1.2%, or with signs −0.2%, −0.3% and −1.2% (mark 0.5%). That passes.", "Undoped oxides' optical permittivity, which for the first method is PBEsol's on its structure, in r²SCAN+rVV10, PBEsol and the LDA: 7 values are off by a mean 15%, 16% and 15%, or with signs 15%, 16% and 15% (mark 10%). That misses.", "Undoped oxides' gaps, mostly optical ones, in HSE06, the dielectric-dependent hybrid, r²SCAN+rVV10, PBEsol and the LDA: 18 values are off by a mean 8%, 6%, 29%, 42% and 40%, or with signs −2.6%, 3.0%, −29%, −42% and −40% (mark 10%); 11 changes are off by 38%, 20%, 38%, 48% and 43% of their mean size (mark 50%); the sign is right in 10, 11, 10, 9 and 10 of 11 (mark 80%). That passes.", "A ferroelectric cell's permittivity is that of one frozen domain. So a dopant or strain that makes it more polar can lower it here, and yet raise it at room temperature, by bringing the Curie point nearer. No such permittivity has a check against measurements.", "A finer k-mesh moved a soft mode's force constant by up to 0.1 eV/Å² in rutile, anatase and SrTiO₃, which is about 3% of a permittivity of 100, and 30% of one of 1,000. Equivalent axes can differ by as much. Four cases were repeated whole on finer meshes, which moved their gaps by under 1%.", "In the first 63 repeats in Quantum ESPRESSO, with other potentials, PBEsol's 1/ε differed by a median 3%. Soft crystals differed more: KTaO₃'s permittivity was about 330 here and 2,500 there, and BaO's 109 and 75.", "A doped cell is one arrangement, and not an average over them. So the arrangement, and the cell's shape, can decide the sign of a change, and of a trend with the share.", "The learned potential slightly favours polar forms. Of the first 135 cells that were searched again from another seed, two ended lower, by 1 and 4 meV per formula unit. "], "doubts": ["Some of these results are doubtful; see the notes after them."], "static_permittivity_along_a_b_c": {"r²SCAN+rVV10": [53.4, 140, 53.4], "PBEsol": [78.3, 109, 78.3], "LDA": [129, 82.0, 129]}, "mean_static_permittivity": {"r²SCAN+rVV10": 82.3, "PBEsol": 88.5, "LDA": 113}, "principal_static_permittivities": {"r²SCAN+rVV10": [50.1, 55.7, 141], "PBEsol": [75.0, 78.6, 112], "LDA": [80.0, 120, 140]}, "optical_permittivity_along_a_b_c": {"PBEsol on the r²SCAN+rVV10 structure": [5.84, 5.88, 5.84], "PBEsol": [5.95, 5.92, 5.95], "LDA": [6.19, 6.08, 6.19]}, "along b (the most polarisable axis in PBEsol)": {"static_permittivity's_numerical_range": {"r²SCAN+rVV10": [130, 152], "PBEsol": [103, 115], "LDA": [79.2, 84.9]}, "permittivity_between_fields_of_±1_MV_per_cm": {"r²SCAN+rVV10": 95.9, "PBEsol": 96.6, "LDA": 78.9}, "polarisation_gained_in_each_field_uC_per_cm2": {"r²SCAN+rVV10": [9.59, 7.21], "PBEsol": [10.53, 6.4], "LDA": [7.88, 5.91]}, "energy_stored_in_each_field_J_per_cm3": {"r²SCAN+rVV10": [3.93, 3.01], "PBEsol": [4.74, 2.81], "LDA": [3.93, 2.75]}}, "soft_mode_along_a_b_c_per_cm": {"r²SCAN+rVV10": [210, 84, 210], "PBEsol": [195, 95, 195], "LDA": [80, 121, 80]}, "its_share_of_the_ions'_permittivity": {"r²SCAN+rVV10": [0.15, 0.8, 0.15], "PBEsol": [0.08, 0.14, 0.08], "LDA": [0.25, 0.4, 0.25]}, "the_cell's_lowest_and_highest_optical_vibration_per_cm": {"PBEsol": [92, 813]}, "gap_eV": {"r²SCAN+rVV10": 2.27, "PBEsol": 1.83, "LDA": 1.71, "HSE06": 3.32, "dielectric-dependent hybrid": 3.37}, "dielectric-dependent_hybrid's_share_of_exact_exchange": 0.171, "space_group": {"r²SCAN+rVV10": "Cm, with a polar distortion", "PBEsol": "Cm, with a polar distortion", "LDA": "Cm, with a polar distortion"}, "a_b_c_A": {"r²SCAN+rVV10": [4.008, 4.011, 4.008], "PBEsol": [3.991, 4.002, 3.991], "LDA": [3.951, 3.966, 3.951]}, "angles_deg": {"r²SCAN+rVV10": [90.1, 89.8, 90.1], "PBEsol": [90.1, 89.8, 90.1], "LDA": [90.1, 89.8, 90.1]}, "volume_per_formula_unit_A3": {"r²SCAN+rVV10": 64.44, "PBEsol": 63.75, "LDA": 61.92}, "mean_polar_shift_of_Ti_along_a_b_c_A": {"r²SCAN+rVV10": [0.077, -0.11, 0.077], "PBEsol": [0.073, -0.114, 0.073], "LDA": [0.061, -0.1, 0.061]}, "polarisation_of_the_ions'_shifts_by_formal_charges_uC_per_cm2": {"r²SCAN+rVV10": 14.9, "PBEsol": 15.5, "LDA": 13.7}, "mean_angle_at_the_anions_that_join_octahedra_deg": {"r²SCAN+rVV10": 173.7, "PBEsol": 173.6, "LDA": 174.3}, "what_explains_them_in_r²SCAN+rVV10": {"by_element": {"Ba": {"mean_bond_A": 2.826, "shortest_bond_A": 2.726, "coordination": 11.9, "largest_shift_A": 0.11, "mean_PBEsol_born_charge_along_a_b_c_e": [2.76, 2.78, 2.76]}, "Nb": {"mean_bond_A": 1.983, "shortest_bond_A": 1.892, "coordination": 5.6, "largest_shift_A": 0.14, "mean_PBEsol_born_charge_along_a_b_c_e": [7.63, 7.9, 7.63]}, "Ti": {"mean_bond_A": 1.945, "shortest_bond_A": 1.824, "coordination": 5.0, "largest_shift_A": 0.28, "mean_PBEsol_born_charge_along_a_b_c_e": [6.32, 6.27, 6.32]}, "O": {"largest_shift_A": 0.08, "mean_PBEsol_born_charge_along_a_b_c_e": [-3.02, -3.04, -3.02]}}, "framework's_bonds": {"ideal": 48, "lost": 0, "new": 0}, "valence_edge": {"over_the_mean_potential_at_the_oxygen_cores_eV": 122.22, "elements'_shares": {"O": 0.99}}, "conduction_edge": {"over_the_mean_potential_at_the_oxygen_cores_eV": 124.48, "elements'_shares": {"Ti": 0.58, "Nb": 0.35, "O": 0.06}}}, "changes": {"from": "perovskite BaTiO₃, stress-free", "1000 over the mean static permittivity": {"r²SCAN+rVV10": -8.4, "PBEsol": -6.6, "LDA": -2.4, "methods_agree_on_the_sign": "yes"}, "the permittivity between fields of ±1 MV/cm along the most polarisable axis": {"r²SCAN+rVV10": 42.5, "PBEsol": 30.2, "LDA": -180.1, "methods_agree_on_the_sign": "no"}, "the gap, in eV": {"r²SCAN+rVV10": -0.48, "PBEsol": -0.49, "LDA": -0.42, "HSE06": -0.55, "dielectric-dependent hybrid": -0.51, "methods_agree_on_the_sign": "yes"}}, "r²SCAN+rVV10_structure": {"cell_A": [[8.016, -0.006, 0.016], [-0.006, 8.021, -0.006], [0.016, -0.006, 8.016]], "fractional_positions": {"Ba": "0.0012 0.9934 0.0018; 0.0004 0.9907 0.5004; 0.0023 0.5036 0.0020; 0.0023 0.5043 0.5023; 0.5017 0.9900 0.0017; 0.5018 0.9934 0.5012; 0.5020 0.5036 0.5023", "Nb": "0.2628 0.2552 0.2385; 0.7385 0.2552 0.7628", "Ti": "0.2431 0.2401 0.7431; 0.2649 0.7459 0.2553; 0.2663 0.7312 0.7663; 0.7584 0.2420 0.2584; 0.7553 0.7310 0.2553; 0.7553 0.7459 0.7649", "O": "0.2457 0.2486 0.0009; 0.9968 0.2523 0.2504; 0.2483 0.0036 0.2486; 0.2497 0.2525 0.5028; 0.0028 0.2525 0.7497; 0.2494 0.0107 0.7494; 0.2439 0.7557 0.9956; 0.9906 0.7514 0.2453; 0.2437 0.5008 0.2533; 0.2480 0.7513 0.4900; 0.9900 0.7513 0.7480; 0.2457 0.5056 0.7457; 0.7545 0.2494 0.9981; 0.4981 0.2494 0.2545; 0.7471 0.0124 0.2471; 0.7504 0.2523 0.4968; 0.5009 0.2486 0.7457; 0.7486 0.0036 0.7483; 0.7503 0.7557 0.9928; 0.4928 0.7557 0.2503; 0.7522 0.5034 0.2522; 0.7453 0.7514 0.4906; 0.4956 0.7557 0.7439; 0.7533 0.5008 0.7437"}}, "notes_on_the_results": {"doubts": ["In r²SCAN+rVV10, PBEsol and the LDA the cell is polar, so its permittivity may be a frozen ferroelectric's, and far from that at room temperature."]}, "run_times": ["a search with the learned potential PET-MAD (39 atoms): 141 s on 16 vCPUs (Intel Xeon).", "PBEsol relaxation in VASP, 18 runs (39 atoms): 271 to 1,270 s each on 32 vCPUs (AMD EPYC, Intel Xeon).", "PBEsol forces on displaced atoms in VASP, 7 runs (39 atoms): 1,390 to 2,527 s each on 32 vCPUs (AMD EPYC, Intel Xeon).", "r²SCAN+rVV10 relaxation in VASP, 2 runs (39 atoms): 942 to 2,636 s each on 32 vCPUs (AMD EPYC).", "PBEsol permittivity and Born charges by perturbation theory in VASP, 2 runs (39 atoms): 2,093 to 2,117 s each on 32 vCPUs (AMD EPYC).", "r²SCAN+rVV10 forces on displaced atoms in VASP, 5 runs (39 atoms): 1,053 to 1,692 s each on 32 vCPUs (AMD EPYC, Intel Xeon).", "r²SCAN+rVV10 relaxation under constant forces in VASP, 4 runs (39 atoms): 1,248 to 2,077 s each on 32 vCPUs (AMD EPYC, Intel Xeon).", "PBEsol relaxation under constant forces in VASP, 2 runs (39 atoms): 433 to 520 s each on 32 vCPUs (AMD EPYC).", "LDA relaxation in VASP (39 atoms): 488 s on 32 vCPUs (Intel Xeon).", "LDA forces on displaced atoms in VASP, 2 runs (39 atoms): 650 to 1,509 s each on 32 vCPUs (AMD EPYC).", "LDA permittivity and Born charges by perturbation theory in VASP (39 atoms): 3,557 s on 32 vCPUs (AMD EPYC).", "LDA relaxation under constant forces in VASP, 2 runs (39 atoms): 421 to 547 s each on 32 vCPUs (AMD EPYC).", "r²SCAN+rVV10 levels on a fine mesh in VASP (39 atoms): 1,296 s on 32 vCPUs (AMD EPYC).", "PBEsol levels on a fine mesh in VASP, 2 runs (39 atoms): 733 to 810 s each on 32 vCPUs (AMD EPYC).", "LDA levels on a fine mesh in VASP (39 atoms): 708 s on 32 vCPUs (AMD EPYC).", "HSE06 single point in VASP (39 atoms): 657 s on 32 vCPUs (AMD EPYC).", "dielectric-dependent hybrid single point in VASP (39 atoms): 834 s on 32 vCPUs (AMD EPYC)."]}